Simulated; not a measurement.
{"formula": "MgPdSn2", "space_group": "P2_1/m", "property": "Mössbauer parameters", "of": {"nucleus": "119Sn"}, "method": {"name": "r²SCAN", "program": "dft", "known_error": "In our tests its isomer shifts missed 27 measured ones by 0.12 mm/s on average, and its splittings were typically a quarter off, and too large for tin(II)."}, "notes": ["The parameters are for atoms at rest. Velocities are for the γ ray of 23.87 keV. The splitting has the sign of eQVzz, for the excited level's tabulated quadrupole moment Q of −132 mb (Stone, IAEA, INDC(NDS)-0833, 2021).", "The isomer shift is against CaSnO₃ or SnO₂, from the density at the nucleus by a straight line that is fitted to the measured shifts of 27 sites. How well it ranks similar crystals hasn't been tested.", "Spin–orbit coupling is left out, which can move the gradients at and beside Sn. In our tests it moved some heavy elements' by next to nothing, and Bi's in Bi₂Se₃ by over half.", "The remaining notes are on the crystal's structure and ground state.", "r²SCAN puts grey tin, the reference for Sn, about 0.1 eV per atom too far below white tin, the metal (against the real difference in Mehl et al., arXiv:2010.07168). So a metal's formation energy can be about 0.1 eV too high for each Sn atom, as our fit to measured intermetallics also finds, with a wide scatter. That changes its energy above the hull only where elemental Sn is a competing phase."], "structure": {"cell": {"a": 4.151, "b": 8.312, "c": 5.287, "beta": 108.91}, "sites": [["Mg", "2e", 0.0641, 0.25, 0.1293], ["Pd", "2e", 0.7707, 0.25, 0.5555], ["Sn", "4f", 0.3422, 0.0473, 0.716]], "relaxed_in": "r²SCAN", "starting_structure": "a calculated one from the Alexandria database"}, "values": {"sites": {"Sn": {"isomer_shift_mm_per_s": 2.17, "quadrupole_splitting_mm_per_s": -0.6, "Vzz_1e21_V_per_m2": 7.15, "asymmetry": 0.25, "Vzz_axis": "at 82° to its shortest bond (to Pd)"}}}, "ground_state": {"method": "r²SCAN", "program": "dft", "energy_above_hull_meV_per_atom": 90, "magnetic_order": "none"}, "notes_on_the_results": {"notes": ["By Löwdin's projections, Sn's valence shell holds 1.55 s and 2.94 p electrons, of which the p orbital along the axis of Vzz holds 0.88 electrons, and the two across it 1.03 each on average. These counts move charge from anions to cations, so they compare only between sites with like neighbours, and to about 0.03 electron. In our tests an imbalance of under 0.2 electron followed the gradient poorly. In a few test crystals an s electron was worth about +3.6 mm/s of shift, and a p electron −0.4."]}, "run_times": {"this_property": ["r²SCAN single point with electric field gradients, 2 runs (8 atoms): 19 s (1,040 k-points) and 28 s (2,310 k-points) on 16 vCPUs.", "r²SCAN single point (8 atoms, 504 k-points): 14 s on 16 vCPUs (AMD EPYC).", "Together these used 16 vCPU-minutes."]}}